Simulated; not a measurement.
{"property": "adsorption energy", "adsorbate": "Si(OEt)4", "adsorbate_name": "tetraethoxysilane", "adsorbate_formula": "C8H20O4Si", "surface": "bare α-Al₂O₃(0001)", "series": ["Adsorption of the compounds SiX4 on bare α-Al₂O₃(0001), changing the ligands", "Adsorption of Si(OEt)4 on bare oxides, changing the oxide", "Adsorption of Si(OEt)4 on α-Al₂O₃(0001), changing how the surface is ended"], "definition": "The energy of the slab with one adsorbate, less those of the relaxed clean slab and the free adsorbate, so that a negative one means binding. It has no zero-point, thermal or spin–orbit term.", "method": "Plane-wave PAW DFT, with a dipole correction and Gaussian smearing of 0.01 eV, extrapolated to none. r²SCAN+rVV10 relaxed the slabs at a cutoff of 570 eV with the Γ point. rev-vdW-DF2, RPBE-D3, HSE06-D3 and ωB97M-V are self-consistent single points on those structures, at 510 eV (570 for ωB97M-V). D3 is the dftd3 library's, with zero damping for RPBE and Becke–Johnson damping for HSE06. The free adsorbate is in a box, at Γ, relaxed from a conformer that the learned potential OrbMol chose. The DFT code's cutoffs are the middle of a smooth edge, and its single points have its search for lower electronic states. The slab's runs have no spin, and that with the adsorbate was tested for a magnetic state.", "slab": "The slab was cut from the bulk crystal, with 4 Al–O₃–Al layers, of which the lowest is held. Its back is bare and relaxed. Its cell has 56 Al and 84 O, and one adsorbate on one side, which is 0.73 per nm².", "search": "The learned potential PET-MAD with D3 and another learned potential proposed poses from 240 starts and 48 further moves. DFT took a few steps in 11 trials, and went on to relax 4. The search was for the whole molecule, and didn't look for its reactions, whose products may lie much lower. One of DFT's starts was a structure from a separate study on the same slab. Whichever whole structure was lowest was relaxed further, with a tolerance of 0.005 eV/Å. Starts were put in contact, so a barrier may lie between the gas and a structure here.", "known_errors": "Against 25 measured energies of small molecules on bare MgO, TiO₂ and ZnO, r²SCAN+rVV10 passed our check. It missed them by 0.12 eV on average (20% of their mean), always binding too strongly, and changes between like cases by 0.08 eV (23%). The other methods' errors in the energies were 9% in rev-vdW-DF2, 17% in RPBE-D3, 24% in HSE06-D3 and 19% in ωB97M-V. None of those adsorbates had Si, so this case counts as unchecked. In 76 adsorptions of molecules on silicon and, less often, its oxide and nitride, mostly weak ones, the mean differences from our values corrected to CCSD(T) were 8% (0.05 eV) for r²SCAN+rVV10, 10% for rev-vdW-DF2, 12% for ωB97M-V, 15% for RPBE-D3 and 17% for HSE06-D3. In 70 random cases, two searches that were at least as thorough as this one differed by over 0.05 eV in five (by up to 1.2 eV, or about 50%), and in a sixth only one of them found a minimum with the molecule whole. So a lower structure is missed in a few per cent or more. In 25 cases, 1.3 to 2 times the area moved the energy by 0.02 eV on average (1%), and 0.19 at most. In 27 cases on nine crystalline faces, a slab half as thick again moved it by 0.01 eV on average (1%) and 0.08 at most, but on rutile TiO₂(110) the thickness moved it by up to 0.3 eV (12%).", "adsorption_energy_eV": {"r²SCAN+rVV10": -3.41, "rev-vdW-DF2": -2.98, "RPBE-D3": -2.88, "HSE06-D3": -3.57, "ωB97M-V": -3.51}, "agreement": "The 5 functionals agree on the sign. They span 0.69 eV, or 20% of r²SCAN+rVV10's value.", "in_r²SCAN+rVV10": {"geometry": {"about": "A bond here is a distance within 0.4 Å of the sum of two covalent radii, or 0.3 Å with H.", "binding": "2 of its O are each bonded to 1 Al of the surface; its Si is bonded to 1 O of the surface. Within the slab 1 Al–O bond opened.", "bonds_to_the_surface": {"adsorbate O (which had bonds to 1 C and 1 Si) to surface Al (which had bonds to 3 O)": {"ang": [1.78, 1.83], "bond_index_ICOBI": [0.5, 0.46]}, "adsorbate Si (which had bonds to 4 O) to surface O (which had bonds to 3 Al)": {"ang": [1.71], "bond_index_ICOBI": [0.66]}}, "height_of_its_lowest_O_over_the_outermost_Al_and_O_ang": 2.02, "its_most_changed_bonds_free_and_adsorbed_ang": {"Si–O": [[1.625, 1.871], [1.625, 1.83], [1.625, 1.653], [1.625, 1.651]], "C–O": [[1.427, 1.446], [1.427, 1.415], [1.427, 1.419], [1.427, 1.429]], "C–H": [[1.091, 1.105], [1.091, 1.104], [1.091, 1.099], [1.092, 1.098]]}, "largest_move_in_the_slab_but_for_H_ang": {"O": 0.56}, "shortest_distance_to_its_periodic_images_ang": 3.89}, "parts_of_the_energy_eV": {"straining_the_slab": 2.08, "straining_the_adsorbate": 4.75, "between_its_periodic_images_without_the_slab": -0.02, "joining_the_two_in_those_shapes": -10.22}, "rVV10's_term_within_the_whole_eV": -0.91, "bader_charges_e": {"net_on_the_adsorbate's_atoms": -0.07, "at_its_closest_bonds_before_and_after": {"adsorbate Si (which had bonds to 4 O)": [3.32, 3.32], "surface O (which had bonds to 3 Al)": [-1.71, -1.7], "adsorbate O (which had bonds to 1 C and 1 Si)": [-1.42, -1.46], "surface Al (which had bonds to 3 O)": [2.55, 2.58]}}, "dipole_of_the_free_adsorbate_debye": 0.01, "shift_of_the_vacuum_level_on_adsorption_eV": -0.83, "other_relaxed_structures": [{"binding": "1 of its O is bonded to 1 Al of the surface.", "closest_bonds": ["adsorbate O (which had bonds to 1 C and 1 Si) to surface Al (which had bonds to 3 O), 1.91 Å"], "energy_from_the_same_zero_eV": -2.5}], "structure": {"about": "In Å, from the slab's nearest atom, with z along the outward normal.", "cell_ang": [[12.576, 0.0, 0.0], [-6.288, 10.891, 0.0], [0.0, 0.0, 31.0]], "adsorbate": ["Si 0.07 0.39 1.67", "C -2.02 3.42 2.73", "C -0.59 2.93 2.76", "O -0.26 2.19 1.56", "H -2.70 2.57 2.69", "H -2.20 4.05 1.86", "H -2.22 4.00 3.63", "H -0.41 2.28 3.62", "H 0.11 3.77 2.81", "C 3.80 1.28 2.26", "C 2.36 1.77 2.35", "O 1.50 0.65 2.44", "H 4.17 0.89 3.21", "H 3.87 0.41 1.59", "H 4.48 2.09 1.97", "H 2.24 2.40 3.24", "H 2.11 2.38 1.48", "C -3.62 -0.28 2.31", "C -2.23 -0.86 2.52", "O -1.30 0.21 2.57", "H -4.06 0.14 3.22", "H -3.54 0.60 1.64", "H -4.33 -1.04 1.94", "H -2.20 -1.41 3.46", "H -2.00 -1.55 1.70", "C 0.96 -3.60 2.73", "C 0.98 -2.11 2.96", "O 0.45 -1.44 1.81", "H 1.58 -3.87 1.87", "H 1.34 -4.11 3.61", "H -0.06 -3.95 2.53", "H 0.36 -1.82 3.82", "H 1.99 -1.74 3.13"], "nearest_atoms_of_the_slab": ["O 0.00 0.00 0.00", "Al 0.45 -1.79 0.06", "Al -0.44 2.93 -0.10", "Al -4.07 -0.12 -0.25", "Al 4.01 1.42 -0.25", "O 1.09 2.37 -0.67", "O -2.51 -0.70 -0.54", "O 2.68 0.40 -0.58", "O -4.33 1.53 -0.54", "O 1.06 -4.67 -0.52", "O -1.75 1.94 -0.61", "O -3.38 3.95 -0.52", "O -5.36 -1.18 -0.52", "O 3.74 3.07 -0.54", "O 5.58 0.85 -0.53", "O -0.85 -2.72 -0.53", "O -0.72 4.58 -0.51", "O 1.97 -2.24 -0.57", "O 4.62 -1.55 -0.52", "O -3.43 -3.12 -0.50", "Al 2.23 3.52 -1.42", "O 3.63 -4.31 -0.52", "O 1.84 5.02 -0.51", "Al -2.23 5.04 -1.37", "Al -1.38 0.41 -1.39", "O 6.32 3.47 -0.52", "Al -2.24 -2.18 -1.65", "Al 1.33 -6.34 -0.51", "Al 1.43 1.00 -1.85"]}}, "orbital_levels_from_the_vacuum_eV": {"about": "A thin slab's edges differ from a thick crystal's, and may be those of either face. An empty level within 1.2 eV of the vacuum is left out.", "r²SCAN+rVV10": {"clean_slab_over_the_whole_zone": {"highest_filled": -6.63, "lowest_empty": -1.29}, "free_adsorbate": {"highest_filled": -6.66}, "with_the_adsorbate_on_the_mesh": {"highest_filled": -5.69, "shares_of_those_on_the_adsorbate": [0.06]}}, "HSE06": {"clean_slab_over_the_whole_zone": {"highest_filled": -7.37}, "free_adsorbate": {"highest_filled": -7.52}, "with_the_adsorbate_on_the_mesh": {"highest_filled": -6.49, "shares_of_those_on_the_adsorbate": [0.05]}}}, "runs_below": "They are those on the slab with its adsorbate, and any that ran out of memory. The references' had like inputs, and are left out with their warnings. The first steps were stopped after six on purpose, which the DFT code can call a failure.", "run_times": ["run in the DFT code that needed more memory, 2 runs: 47 to 917 s each on 8 vCPUs (AMD EPYC, AMD EPYC 9755).", "relaxations with a learned potential, and not DFT (173 atoms): 69 s on one shared H100.", "search for poses with the learned potential PET-MAD-S 1.6.0 and D3 (173 atoms): 2,485 s on 16 vCPUs (AMD EPYC).", "r²SCAN+rVV10 first steps from several poses in the DFT code, 3 runs (173 atoms): 293 to 490 s each on 8 vCPUs (AMD EPYC).", "r²SCAN+rVV10 relaxation, 5 runs (173 atoms): 76 to 606 s each on 8 vCPUs (AMD EPYC, AMD EPYC 9755, Intel Xeon).", "r²SCAN+rVV10 single point, 2 runs (173 atoms): 182 to 282 s each on 8 vCPUs (Intel Xeon).", "rev-vdW-DF2 and RPBE single points (173 atoms): 60 s on 8 vCPUs (AMD EPYC 9755).", "HSE06 single point (173 atoms): 541 s on 8 vCPUs (AMD EPYC 9755).", "ωB97M-V single point (173 atoms): 1,479 s on 16 vCPUs (AMD EPYC 9755)."]}